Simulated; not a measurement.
{"formula": "InGeSe", "space_group": "R-3m", "property": "lattice thermal conductivity", "of": {"temperature_K": 600}, "method": {"name": "the phonons' Boltzmann equation with three-phonon, four-phonon and isotope scattering, and wave-like tunnelling between branches, on forces from r²SCAN+rVV10", "program": "The DFT code, phono3py 4.13 and FourPhonon 1.3, with our own scripts for the force constants", "known_error": "In our test of r²SCAN+rVV10 near 300 K on 14 crystals of layers or chains, and none of molecules, it was typically a factor of 1.4 from the measured value, and mostly too high."}, "notes": ["The crystal is taken as perfectly ordered, and any mixing of its elements on one kind of site, as in a solid solution, would usually lower the conductivity, and greatly if their masses differ widely.", "The conductivity is a mean over directions, for the perfect lattice as it is at 0 K, whether or not that survives to this temperature.", "The force constants were fitted to the forces in 124 randomly displaced supercells, with Born charges found by perturbation theory with r²SCAN.", "Across weak bonds the value is the least sure: in three layered crystals, other random supercells moved it by 11 to 24%, and the ratio of the best direction to the worst by up to 37%.", "The strongest bonds set the cubic forces' share, which says little of a loosely held atom.", "The carriers' medians are weighted by the heat that each mode carries, and that of the free path needn't be the product of the other two. These medians follow whichever modes still carry the heat, so more scattering can raise them.", "The carriers' speed along a direction is only its part that way, and the figures that name no direction are of the mean.", "Branches are counted from the lowest at each wavevector.", "The phonons' mesh has 2,025 wavevectors, and a listed mode's share of the heat is that of all its equivalent wavevectors together. The modes nearest Γ also stand for the longer waves that the mesh misses, so their shares, and those of the lowest frequencies, depend on the mesh. The four-phonon rates are sampled at random, so the lifetime and share of a mode that is scattered mostly that way can be far off.", "Tunnelling between branches is in the conductivity, and is left out of the shares of the heat and of the medians.", "The grains' walls are taken to scatter every phonon. The values by axis within one grain have the bulk crystal's tunnelling.", "Wavevectors q are in the reciprocal axes of the conventional cell."], "caution": "The crystal's structure or ground state is in some doubt; see the notes after the results.", "values": {"conductivity_W_per_m_K": 5.0, "conductivity_by_axis_W_per_m_K": {"a": 7.1, "b": 7.1, "c": 0.93}, "isotopically_pure_conductivity_W_per_m_K": 5.1, "conductivity_in_100_nm_grains_W_per_m_K": 3.3, "conductivity_by_axis_within_one_100_nm_grain_W_per_m_K": {"a": 4.7, "b": 4.7, "c": 0.53}, "frequency_below_which_heat_is_carried_in_100_nm_grains_cm-1": {"50%": 54, "90%": 109}, "percent_of_heat_by_the_lowest_three_branches_in_100_nm_grains": 48, "lattice_thermal_diffusivity_mm2_per_s": 3.4, "isochoric_heat_capacity_MJ_per_m3_K": 1.5, "heat_carriers": {"median_free_path_nm": 41, "median_speed_km_per_s": 1.8, "median_lifetime_ps": 23, "percent_of_heat_capacity_that_carries_half_the_heat": 2.7}, "heat_carriers_along_the_best_direction": {"median_speed_km_per_s": 1.5, "median_lifetime_ps": 22, "percent_of_heat_capacity_that_carries_half_the_heat": 1.9}, "heat_carriers_along_the_worst_direction": {"median_speed_km_per_s": 0.89, "median_lifetime_ps": 47, "percent_of_heat_capacity_that_carries_half_the_heat": 0.17}, "frequency_below_which_heat_is_carried_cm-1": {"50%": 46, "90%": 96}, "percent_of_heat_by_frequency_cm-1": {"0 to 20": 12, "20 to 40": 28, "40 to 60": 30, "60 to 80": 13, "80 to 100": 7, "100 to 120": 4, "120 to 140": 2, "over 140": 4}, "percent_of_heat_by_branch": {"1": 14, "2": 24, "3": 20, "4": 10, "5": 9, "6": 4, "7 to 18": 19}, "modes_that_carry_the_most_heat": [{"branch": 3, "at": "q = (1/15, 0, 0)", "equivalent_wavevectors": 6, "frequency_cm-1": 25, "speed_km_per_s": 3.7, "lifetime_ps": 81, "percent_of_heat": 3.9}, {"branch": 3, "at": "q = (1/15, 0, 1/3)", "equivalent_wavevectors": 6, "frequency_cm-1": 26, "speed_km_per_s": 3.6, "lifetime_ps": 81, "percent_of_heat": 3.1}, {"branch": 2, "at": "q = (1/15, 0, 0)", "equivalent_wavevectors": 6, "frequency_cm-1": 14, "speed_km_per_s": 2.1, "lifetime_ps": 120, "percent_of_heat": 1.9}, {"branch": 3, "at": "q = (0, 1/15, 1/3)", "equivalent_wavevectors": 6, "frequency_cm-1": 26, "speed_km_per_s": 3.6, "lifetime_ps": 49, "percent_of_heat": 1.9}, {"branch": 2, "at": "q = (0, 1/15, 1/3)", "equivalent_wavevectors": 6, "frequency_cm-1": 15, "speed_km_per_s": 2.1, "lifetime_ps": 140, "percent_of_heat": 1.7}, {"branch": 1, "at": "q = (1/15, 0, 0)", "equivalent_wavevectors": 6, "frequency_cm-1": 11, "speed_km_per_s": 1.8, "lifetime_ps": 100, "percent_of_heat": 1.2}, {"branch": 3, "at": "q = (1/15, 0, 2/3)", "equivalent_wavevectors": 6, "frequency_cm-1": 27, "speed_km_per_s": 3.3, "lifetime_ps": 47, "percent_of_heat": 1.1}, {"branch": 2, "at": "q = (1/15, 0, 1/3)", "equivalent_wavevectors": 6, "frequency_cm-1": 16, "speed_km_per_s": 2.1, "lifetime_ps": 75, "percent_of_heat": 1.0}], "heat_capacity_weighted_anharmonic_linewidth_percent_of_frequency": 1.5, "cubic_forces_at_classical_thermal_displacements_percent_of_harmonic": 24, "four_phonon_percent_of_heat_carrying_phonons_scattering": 21, "tunnelling_percent_of_conductivity": 1}, "structure": {"cell": {"a": 4.016, "c": 35.146}, "sites": [["In", "6c", 0, 0, 0.2529], ["Ge", "6c", 0, 0, 0.1784], ["Se", "6c", 0, 0, 0.3779]], "relaxed_in": "r²SCAN+rVV10", "starting_structure": "a calculated one from the Alexandria database"}, "ground_state": {"method": "r²SCAN+rVV10", "program": "dft", "energy_above_hull_meV_per_atom": 6, "magnetic_order": "none"}, "notes_on_the_results": {"notes": ["The conductivity would be 36% higher without four-phonon scattering, and 8% lower in the relaxation-time approximation.", "Our own correction for the longest sound waves, which phono3py's mesh samples poorly, gives 8% of the conductivity.", "By the fitted force constants, the lowest optical mode at Γ is 37 cm⁻¹, moving the atoms mostly perpendicular to c, with 61% of its kinetic energy on In and 38% on Se; and the lowest mode of the waves that double the cell, at q = (0, 0, 3/2), is 15 cm⁻¹, moving the atoms mostly perpendicular to c, with 41% of its kinetic energy on In, 32% on Ge and 27% on Se. Under 40 cm⁻¹ the fit can be off by tens of cm⁻¹, and can hide a weak instability.", "A separate calculation of its harmonic spectrum, by frozen waves, found no imaginary mode at its own wavevectors.", "The remaining notes are on the crystal's structure and ground state.", "In r²SCAN+rVV10, a gap as narrow as this crystal's is often half the real one, or less."]}, "run_times": {"this_property": ["Drawing of randomly displaced supercells: 1 s on 4 vCPUs (AMD EPYC).", "r²SCAN+rVV10 single point, 128 runs: from 10 s (18 atoms, 32 k-points) to 41 s (30 atoms, 54 k-points) on 16 vCPUs (AMD EPYC), summing to 39 min.", "r²SCAN DFPT permittivity and Born charges with their ground state (6 atoms, 338 k-points, further k-points of its own for the field's response): 2.2 min on 4 vCPUs (AMD EPYC 9R45).", "phono3py and FourPhonon, phonon Boltzmann transport with three-phonon scattering and randomly sampled four-phonon processes, after a fit of force constants to given forces (6 atoms, 2,025 three-phonon q-points): 2.8 min on 16 vCPUs (AMD EPYC).", "Together these used 11 vCPU-hours."]}}